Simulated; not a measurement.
{"formula": "Ni2SiP", "space_group": "Pmmn", "property": "optical response and colour of a metal", "method": {"name": "r²SCAN", "program": "dft", "known_error": "In our tests on 21 metals, its reflectance near 633 nm missed the measured one by 4 percentage points in the median, but by 19 to 28 in copper, TiN and AuAl₂, and in an earlier test by 38 in VN."}, "notes": ["The spectrum is that of independent particles, without local fields or spin–orbit coupling. The free electrons' damping isn't calculated, but taken as 0.1 eV. The transitions between bands are smeared by 0.1 eV, and their lifetimes, which would smooth peaks and dips, are left out.", "A reflectance is a flat surface's at normal incidence, and the colour is that of its mirror reflection in daylight. They and ε are means over polarisations. The film is free-standing and has that mean ε, and the sunlight is AM1.5G. The sphere is far smaller than the wavelength, and a value for a range is a mean over photon energy.", "The lowest plasmon is taken as the first energy at which ε₁ rises through zero with an ε₂ under 2, or under 5 if that zero is sharp. The strongest peak of energy loss can lie far higher. Over 8 eV ε₁ often grazes zero, so the plasmon can be many eV wide, and another zero could have counted. Its energy hasn't been tested against measurement."], "caution": "The crystal's structure or ground state is in some doubt; see the notes after the results.", "values": {"unscreened_plasma_energy_of_free_electrons_eV": 5.9, "least_unscreened_plasma_energy_over_polarisations_eV": 5.39, "polarisation_of_plasmon_and_onset": "along a", "lowest_plasmon_eV": 20.36, "interband_onset_eV": null, "reflectance_percent": {"450 nm": 48, "550 nm": 50, "633 nm": 54, "650 nm": 54}, "permittivity_at_633_nm": {"ε1": -3.6, "ε2": 14}, "interband_ε2": {"0.5 eV": 80, "0.75 eV": 26, "1 eV": 18, "1.25 eV": 14, "1.5 eV": 14, "2 eV": 13, "3 eV": 9.8, "5 eV": 13}, "plasmonic_quality_−ε1/ε2_at_633_nm": 0.26, "colour_CIELAB": {"L*": 77, "a*": 1, "b*": 3, "C*": 3}, "sunlight_absorbed_by_an_opaque_piece_percent": 37, "daylight_through_a_10_nm_film_percent": 32, "width_of_hyperbolic_range_eV": 0.0, "absorption_of_a_small_sphere_in_water_um2_per_um3": {"400 to 700 nm": 20, "700 to 1350 nm": 7.1}, "mean_interband_ε2_from_800_to_2500_nm": 24}, "structure": {"origin_choice": 2, "cell": {"a": 3.465, "b": 4.799, "c": 5.951}, "sites": [["Ni", "4e", 0.25, 0.5007, 0.2373], ["Si", "2a", 0.25, 0.25, 0.5785], ["P", "2b", 0.25, 0.75, 0.9077]], "relaxed_in": "r²SCAN", "starting_structure": "a guess, made by putting other elements into another crystal's structure, and relaxing or resizing it with learned potentials"}, "ground_state": {"method": "r²SCAN", "program": "dft", "energy_above_hull_meV_per_atom": 59, "magnetic_order": "none"}, "notes_on_the_results": {"notes": ["The free electrons' plasma energy is 5.90 eV (6.7 along a, 5.5 along b and 5.4 along c). The plasmon is given for light polarised along a, where the crystal conducts best. That polarisation's ε₁ first rises through zero at 3.28 eV, but with an ε₂ of 9.1 that is too damped to count as a plasmon. The lowest zero that is sharp, or has little loss, is the plasmon at 20.36 eV.", "Up to 8 eV, the mean ε₂ of the transitions between bands has a local peak of 14 at 4.8 eV. For light polarised along a, the ε₂ of the transitions between bands is already over 1 at 0.3 eV, the lowest energy that is looked at, so no onset is given. A clear window, in which it stays under 1 just above the plasmon, is looked for only where the plasmon lies under 5 eV.", "At 633 nm, by axis, ε is −7.5 + 14i along a, 4.3 + 11i along b and −7.6 + 16i along c. Depending on the polarisation, it reflects 61% along a, 38% along b and 61% along c, a contrast of 23 points.", "Between 0.5 and 5 eV, a small sphere of it in water absorbs with its most prominent peak at 3.32 eV, where its cross-section for each volume is 33 μm² per μm³ and ε is −0.37 + 7.8i for the polarisation that absorbs most. The sphere's plasmon needs ε₁ near −3.5 and a small ε₂.", "From 1.61 eV to 3.36 eV, ε₁ is negative for one polarisation and positive for another, and that is the widest of several such stretches. But to count as hyperbolic it has to be larger in size than ε₂ in both, and no such range is 0.05 eV wide. Within that stretch it comes nearest at 2.56 eV, where ε is −3.4 + 13i along a, 5.0 + 11i along b and −6.6 + 12i along c.", "The remaining notes are on the crystal's structure and ground state.", "Another structure of this formula, one from the Materials Project in space group Pbca, lies 36 meV per atom below the crystal."]}, "run_times": {"this_property": ["r²SCAN single point with independent-particle optics (8 atoms, 600 k-points, 300-point k-mesh for the optics, 101 bands, k·p interpolation between the k-points): 3.0 min on 4 vCPUs (Intel Xeon)."]}}